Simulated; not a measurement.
{"formula": "Ba2Au3InSn4", "space_group": "P-4m2", "property": "electric field gradients and quadrupole couplings", "method": {"name": "r²SCAN", "program": "dft", "known_error": "These runs use's own PAW data, which differ from the ground state's."}, "notes": ["The gradients are for atoms at rest. Vzz is the tensor's principal value of largest size. A coupling is the size of eQVzz/h, for the isotope's tabulated quadrupole moment Q (Stone, IAEA, INDC(NDS)-0833, 2021). A site's number counts its element's sites in the structure's order.", "Spin–orbit coupling is left out, which can move the gradients at and beside Au, In and Sn. In our tests it moved some heavy elements' by next to nothing, and Bi's in Bi₂Se₃ by over half."], "caution": "Some of these results are doubtful; see the notes after them.", "structure": {"cell": {"a": 4.816, "c": 11.661}, "sites": [["Ba", "2g", 0, 0.5, 0.2515], ["Au", "1a", 0, 0, 0], ["Au", "2g", 0, 0.5, 0.6272], ["In", "1b", 0.5, 0.5, 0], ["Sn", "1c", 0.5, 0.5, 0.5], ["Sn", "1d", 0, 0, 0.5], ["Sn", "2g", 0, 0.5, 0.8614]], "relaxed_in": "r²SCAN", "starting_structure": "a calculated one from the Alexandria database"}, "values": {"sites": {"Ba": {"Vzz_1e21_V_per_m2": 4.46, "asymmetry": 0.62, "isotope": "137Ba", "quadrupole_coupling_size_MHz": 25.4, "highest_NQR_line_MHz": 13.5}, "Au1": {"Vzz_1e21_V_per_m2": -12.6, "asymmetry": 0.0, "Vzz_axis": "along c", "isotope": "197Au", "quadrupole_coupling_size_MHz": 167, "highest_NQR_line_MHz": 83.4}, "Au2": {"Vzz_1e21_V_per_m2": -6.07, "asymmetry": 0.07, "Vzz_axis": "along c (towards a neighbouring Sn)", "isotope": "197Au", "quadrupole_coupling_size_MHz": 80.3, "highest_NQR_line_MHz": 40.2}, "In": {"Vzz_1e21_V_per_m2": -10.0, "asymmetry": 0.0, "isotope": "115In", "quadrupole_coupling_size_MHz": 188, "highest_NQR_line_MHz": 31.3}, "Sn1": {"Vzz_1e21_V_per_m2": -15.2, "asymmetry": 0.0}, "Sn2": {"Vzz_1e21_V_per_m2": -14.9, "asymmetry": 0.0}, "Sn3": {"Vzz_1e21_V_per_m2": -2.21, "asymmetry": 0.37}}}, "ground_state": {"method": "r²SCAN", "program": "dft", "energy_above_hull_meV_per_atom": 3, "magnetic_order": "none"}, "notes_on_the_results": {"notes": ["At Au2, a coarser mesh of k-points changes the gradient by 8%.", "By Löwdin's projections in the DFT code, Au1's d orbitals hold 9.68 electrons, and dxy + dx²−y² − (dxz + dyz)/2 − dz² is +0.01, with z along the axis of Vzz; Au2's d orbitals hold 9.62 electrons, and dxy + dx²−y² − (dxz + dyz)/2 − dz² is −0.01, with z along the axis of Vzz. These counts move charge from anions to cations, so they compare only between sites with like neighbours, and to about 0.03 electron. A positive imbalance makes Vzz more positive, but uneven p orbitals, which aren't counted, often outweigh it.", "The gradient at Au1 and Au2 is less sure than the known error says. Those of linear gold(I) were 11 to 38% too small, and those of square-planar gold(III) up to 1.9 mm/s off, most of all where the measured one is near zero.", "At Ba, In, Sn1, Sn2 and Sn3, a coarser mesh of k-points may change the gradient by up to a quarter, or by 0.04 × 10²¹ V/m² where it is small."]}, "run_times": {"this_property": ["r²SCAN single point with electric field gradients (10 atoms, 1,440 k-points): 2.5 min on 4 vCPUs (Intel Xeon).", "r²SCAN single point with electric field gradients on a coarser k-mesh as a check (10 atoms, 726 k-points): 74 s on 4 vCPUs (Intel Xeon).", "r²SCAN single point (10 atoms, 300 k-points): 47 s on 4 vCPUs (AMD EPYC).", "Together these used 18 vCPU-minutes."]}}